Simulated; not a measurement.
{"formula": "ThMo2Si2C", "space_group": "P4/mmm", "property": "plasma frequency and Fermi velocity", "method": {"name": "r²SCAN", "program": "The DFT code and BoltzTraP2 26.3.1", "known_error": "In our tests on 28 metals, its plasma frequencies missed the measured ones by 13% in the median and were mostly too high, most of all in the magnets Fe and FeSn, at 1.7 and 2.6 times the measured."}, "notes": ["BoltzTraP2 interpolated the bands from 500 irreducible k-points. The sums over the Fermi surface are at 300 K, without spin–orbit coupling. The plasma frequency is Drude's, unscreened. All electrons are taken to have one mean free path λ, which isn't calculated. Correlations that make electrons heavier are left out."], "values": {"plasma_frequency_eV": 3.86, "rms_fermi_velocity_1e5_m_per_s": 4.74, "resistivity_times_mean_free_path_1e-16_ohm_m2": 16.2, "lowest_plasma_frequency_eV": 3.71, "highest_plasma_frequency_eV": 3.93, "resistivity_times_mean_free_path_along_best_axis_1e-16_ohm_m2": 16.0, "resistivity_times_mean_free_path_along_worst_axis_1e-16_ohm_m2": 16.9}, "structure": {"cell": {"a": 4.233, "c": 5.36}, "sites": [["Th", "1a", 0, 0, 0], ["Mo", "2e", 0, 0.5, 0.5], ["Si", "2h", 0.5, 0.5, 0.2212], ["C", "1b", 0, 0, 0.5]], "relaxed_in": "r²SCAN", "starting_structure": "a calculated one, made by putting other elements into a structure from the Materials Project or the Crystallography Open Database and relaxing it with the learned potential PET-OMat"}, "ground_state": {"method": "r²SCAN", "program": "dft", "energy_above_hull_meV_per_atom": 0, "magnetic_order": "none"}, "notes_on_the_results": {"notes": ["The plasma frequency is 3.93 eV in the ab plane and 3.71 along c, with a root mean square of 3.86. On their own k-mesh, these sums have 0.41 states per eV and atom at the Fermi level.", "The resistivity times λ is 16.0 × 10⁻¹⁶ Ω m² in the ab plane and 16.9 along c, with a harmonic mean of 16.2."]}, "run_times": {"this_property": ["r²SCAN single point with band energies, 4 runs (6 atoms, 490 k-points): from 12 s (bands at 90 k-points) to 28 s (bands at 320 k-points) on 4 vCPUs (Intel Xeon), summing to 73 s.", "r²SCAN single point with band energies (6 atoms, 490 k-points, bands at 500 k-points): 4 s on 16 vCPUs (AMD EPYC).", "BoltzTraP2, band interpolation and Boltzmann transport, 3 runs (6 atoms): from 5 s (4 bands, 90 irreducible k-points) to 6 s (5 bands, 500 irreducible k-points) on 4 vCPUs (AMD EPYC), summing to 17 s.", "Together these used 7.1 vCPU-minutes."]}}